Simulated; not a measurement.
{"series": "The ions of Ti(NMe2)₄₋ₙ(SMe)ₙ, in the gas", "what_changes": "the number of NMe2 ligands that SMe replaces, n", "about": "These values are gathered from the members' own records, and the series may have further members that aren't given here. A pair of members is compared in the methods that have both. The methods disagree on it if two put it in opposite orders, each by more than any stated margin, and it's otherwise too close to tell if one is within that margin. Signs are counted likewise. A percentage is null where the mean size is within the margin. Agreement between methods doesn't show that they're right.", "quantities": [{"quantity": "the vertical ionisation energy, in eV", "methods_and_checks": ["Single points in PySCF, in a triple-zeta basis with diffuse functions (quadruple zeta for CCSD(T)), on ωB97X-D3(BJ) structures, with a shared spin–orbit shift and, unless the value is vertical, zero-point energy. A member may never have been made. The check that follows covers only the members that are marked as within it. On 24 measured vertical ionisation energies of transition metals' compounds (d⁰ and d¹⁰ halides and oxides, metallocenes and two carbonyls), ωB97M-V is off by a mean of 0.22 eV (2.3%), which passes the limit of 5% that was set beforehand, as do its trends."], "members": [{"member": "Ti(NMe2)4", "note": "In the reference determinant of B2GP-PLYP-D3(BJ), Ti(NMe2)4⁺ at the neutral's structure is a mixture of spins (⟨S²⟩ is 0.96, against 0.75 for a pure doublet), which makes B2GP-PLYP-D3(BJ) less sure.", "ωB97M-V": 7.5, "PBE0-D3(BJ)": 7.12, "r²SCAN-D4": 6.79, "B2GP-PLYP-D3(BJ)": 7.41}, {"member": "Ti(NMe2)3(SMe)", "ωB97M-V": 7.76, "PBE0-D3(BJ)": 7.38, "r²SCAN-D4": 7.14, "B2GP-PLYP-D3(BJ)": 7.58}, {"member": "Ti(SMe)4", "ωB97M-V": 8.72, "PBE0-D3(BJ)": 8.39, "r²SCAN-D4": 8.17, "B2GP-PLYP-D3(BJ)": 8.6}], "agreement": {"margin": 0.05, "all methods": {"on_each_member's_sign": {"agree": 3, "disagree": 0}, "on_each_pair's_order": {"agree": 3, "disagree": 0}}, "PBE0-D3(BJ) against ωB97M-V": {"on_each_member's_sign": {"agree": 3, "disagree": 0}, "on_each_pair's_order": {"agree": 3, "disagree": 0}, "mean_difference": -0.363, "mean_absolute_difference_as_percent_of_the_mean_size": 4.5, "mean_absolute_difference_in_changes_between_members_as_percent_of_their_mean_size": 4.1}, "r²SCAN-D4 against ωB97M-V": {"on_each_member's_sign": {"agree": 3, "disagree": 0}, "on_each_pair's_order": {"agree": 3, "disagree": 0}, "mean_difference": -0.627, "mean_absolute_difference_as_percent_of_the_mean_size": 7.8, "mean_absolute_difference_in_changes_between_members_as_percent_of_their_mean_size": 13.1}, "B2GP-PLYP-D3(BJ) against ωB97M-V": {"on_each_member's_sign": {"agree": 3, "disagree": 0}, "on_each_pair's_order": {"agree": 3, "disagree": 0}, "mean_difference": -0.13, "mean_absolute_difference_as_percent_of_the_mean_size": 1.6, "mean_absolute_difference_in_changes_between_members_as_percent_of_their_mean_size": 7.4}}}, {"quantity": "the adiabatic ionisation energy, in eV", "methods_and_checks": ["Single points in PySCF, in a triple-zeta basis with diffuse functions (quadruple zeta for CCSD(T)), on ωB97X-D3(BJ) structures, with a shared spin–orbit shift and, unless the value is vertical, zero-point energy. A member may never have been made. Each ion has the lowest form that any start reached. Other isomers weren't searched for, and may lie lower. The check that follows covers only the members that are marked as within it. On 23 measured adiabatic ionisation energies of transition metals' compounds (small oxides, carbonyls, Cp compounds and three monofluorides), ωB97M-V is off by a mean of 0.22 eV (2.9%), which passes the limit of 5% that was set beforehand, as do its trends."], "members": [{"member": "Ti(NMe2)4", "ωB97M-V": 6.81, "PBE0-D3(BJ)": 6.64, "r²SCAN-D4": 6.5, "B2GP-PLYP-D3(BJ)": 6.71}, {"member": "Ti(NMe2)3(SMe)", "ωB97M-V": 7.17, "PBE0-D3(BJ)": 6.95, "r²SCAN-D4": 6.8, "B2GP-PLYP-D3(BJ)": 7.06}, {"member": "Ti(SMe)4", "ωB97M-V": 8.07, "PBE0-D3(BJ)": 7.84, "r²SCAN-D4": 7.79, "B2GP-PLYP-D3(BJ)": 7.94}], "agreement": {"margin": 0.05, "all methods": {"on_each_member's_sign": {"agree": 3, "disagree": 0}, "on_each_pair's_order": {"agree": 3, "disagree": 0}}, "PBE0-D3(BJ) against ωB97M-V": {"on_each_member's_sign": {"agree": 3, "disagree": 0}, "on_each_pair's_order": {"agree": 3, "disagree": 0}, "mean_difference": -0.207, "mean_absolute_difference_as_percent_of_the_mean_size": 2.8, "mean_absolute_difference_in_changes_between_members_as_percent_of_their_mean_size": 4.8}, "r²SCAN-D4 against ωB97M-V": {"on_each_member's_sign": {"agree": 3, "disagree": 0}, "on_each_pair's_order": {"agree": 3, "disagree": 0}, "mean_difference": -0.32, "mean_absolute_difference_as_percent_of_the_mean_size": 4.4, "mean_absolute_difference_in_changes_between_members_as_percent_of_their_mean_size": 7.1}, "B2GP-PLYP-D3(BJ) against ωB97M-V": {"on_each_member's_sign": {"agree": 3, "disagree": 0}, "on_each_pair's_order": {"agree": 3, "disagree": 0}, "mean_difference": -0.113, "mean_absolute_difference_as_percent_of_the_mean_size": 1.5, "mean_absolute_difference_in_changes_between_members_as_percent_of_their_mean_size": 2.4}}}, {"quantity": "the adiabatic electron affinity, in eV", "methods_and_checks": ["Single points in PySCF, in a triple-zeta basis with diffuse functions (quadruple zeta for CCSD(T)), on ωB97X-D3(BJ) structures, with a shared spin–orbit shift and, unless the value is vertical, zero-point energy. A member may never have been made. Each ion has the lowest form that any start reached. Other isomers weren't searched for, and may lie lower. The check that follows covers only the members that are marked as within it. On 36 measured adiabatic electron affinities of transition metals' compounds (mostly oxides and carbonyls, with only two halides), ωB97M-V is off by a mean of 0.20 eV (9.8%), which passes the limit of 12% that was set beforehand, as do its trends."], "members": [{"member": "Ti(NMe2)4", "ωB97M-V": 0.54, "PBE0-D3(BJ)": 0.37, "r²SCAN-D4": 0.13, "B2GP-PLYP-D3(BJ)": 0.12}, {"member": "Ti(NMe2)3(SMe)", "ωB97M-V": 0.91, "PBE0-D3(BJ)": 0.73, "r²SCAN-D4": 0.49, "B2GP-PLYP-D3(BJ)": 0.44}, {"member": "Ti(SMe)4", "ωB97M-V": 2.27, "PBE0-D3(BJ)": 2.03, "r²SCAN-D4": 1.75, "B2GP-PLYP-D3(BJ)": 1.65}], "agreement": {"margin": 0.05, "all methods": {"on_each_member's_sign": {"agree": 3, "disagree": 0}, "on_each_pair's_order": {"agree": 3, "disagree": 0}}, "PBE0-D3(BJ) against ωB97M-V": {"on_each_member's_sign": {"agree": 3, "disagree": 0}, "on_each_pair's_order": {"agree": 3, "disagree": 0}, "mean_difference": -0.197, "mean_absolute_difference_as_percent_of_the_mean_size": 15.9, "mean_absolute_difference_in_changes_between_members_as_percent_of_their_mean_size": 4.0}, "r²SCAN-D4 against ωB97M-V": {"on_each_member's_sign": {"agree": 3, "disagree": 0}, "on_each_pair's_order": {"agree": 3, "disagree": 0}, "mean_difference": -0.45, "mean_absolute_difference_as_percent_of_the_mean_size": 36.3, "mean_absolute_difference_in_changes_between_members_as_percent_of_their_mean_size": 6.4}, "B2GP-PLYP-D3(BJ) against ωB97M-V": {"on_each_member's_sign": {"agree": 3, "disagree": 0}, "on_each_pair's_order": {"agree": 3, "disagree": 0}, "mean_difference": -0.503, "mean_absolute_difference_as_percent_of_the_mean_size": 40.6, "mean_absolute_difference_in_changes_between_members_as_percent_of_their_mean_size": 11.6}}}, {"quantity": "the peak of the total cross section for ionisation by electrons, in Å²", "methods_and_checks": ["The binary-encounter-Bethe (BEB) model, on PySCF's Hartree–Fock orbitals with its threshold moved to DFT's ionisation energy, or on G₀W₀'s levels from ωB97X-D3(BJ). Both have core potentials beyond Ne. On 1 measured peak cross section of a transition metal's compound, BEB on Hartree–Fock's levels is off by 0.30 Å² (2.0%), but that is too few to judge."], "members": [{"member": "Ti(NMe2)4", "BEB on Hartree–Fock's levels": 35.1, "BEB on G₀W₀'s levels": 40.3}, {"member": "Ti(NMe2)3(SMe)", "BEB on Hartree–Fock's levels": 33.1, "BEB on G₀W₀'s levels": 38.5}, {"member": "Ti(SMe)4", "BEB on Hartree–Fock's levels": 29.2, "BEB on G₀W₀'s levels": 33.6}], "agreement": {"BEB on G₀W₀'s levels against BEB on Hartree–Fock's levels": {"on_each_member's_sign": {"agree": 3, "disagree": 0}, "on_each_pair's_order": {"agree": 3, "disagree": 0}, "mean_difference": 5.0, "mean_absolute_difference_as_percent_of_the_mean_size": 15.4, "mean_absolute_difference_in_changes_between_members_as_percent_of_their_mean_size": 16.9}}}, {"quantity": "the mean static electronic polarisability, in Å³", "methods_and_checks": ["ωB97M-V without its VV10 term, in PySCF, with all electrons in x2c-TZVPPall and diffuse functions. The polarisability is the electronic part alone, from the dipole in small static fields. The check that follows covers only the members that are marked as within it. On 16 measured polarisabilities (of hydrides, halides, three metallocenes and OsO4), ωB97M-V is off by a mean of 0.31 Å³ (3.6%), which passes the limit of 6% that was set beforehand, as do its trends."], "members": [{"member": "Ti(NMe2)4", "ωB97M-V": 27.4}, {"member": "Ti(NMe2)3(SMe)", "ωB97M-V": 27.3}, {"member": "Ti(SMe)4", "ωB97M-V": 26.8}]}]}